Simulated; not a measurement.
{"formula": "Na3Y3HfS8", "space_group": "R-3m", "property": "Bader charges", "method": {"name": "r²SCAN, with Bader's analysis of the density", "program": "our DFT code", "known_error": "In our tests on over 100 crystals, our DFT code's and VASP's mean charges of an element differed by 0.01 e in the median, and by about 0.3 e at most, in perchlorates, where our DFT code's match a calculation with all the electrons."}, "notes": ["Sites are numbered by element in the order of the structure's list, and are given only where an element's atoms differ by 0.05 e or more.", "A Bader charge is not an oxidation state: in a salt it's usually smaller, and in an alloy it also counts how the atoms share the space.", "Our own script averages the atoms' charges, and gives any maximum of the density on a bond between two like atoms of a non-metal or metalloid to those atoms.", "The values leave out spin–orbit coupling.", "The remaining notes are on the crystal's structure and ground state.", "The gap in r²SCAN is typically 20 to 30% too narrow, by our tests."], "values": {"mean_charges_e": {"Na": 0.87, "Y": 2.04, "Hf": 2.29, "S": -1.38}, "charges_of_unlike_sites_e": {"S1": -1.44, "S2": -1.35}, "mean_basin_volumes_Å3": {"Na": 9.3, "Y": 14.3, "Hf": 12.3, "S": 33.4}}, "structure": {"cell": {"a": 7.833, "c": 19.996}, "sites": [["Na", "9d", 0.5, 0, 0.5], ["Y", "9e", 0.5, 0, 0], ["Hf", "3a", 0, 0, 0], ["S", "6c", 0, 0, 0.2572], ["S", "18h", 0.157, 0.843, 0.0725]], "relaxed_in": "r²SCAN", "starting_structure": "a calculated one from the Alexandria database"}, "ground_state": {"method": "r²SCAN", "program": "our DFT code", "energy_above_hull_meV_per_atom": 0, "magnetic_order": "none"}, "run_times": {"this_property": ["Our DFT code, r²SCAN single point with Bader charges (15 atoms, 5×5×5 k-mesh): 30 s on 4 vCPUs (Intel Xeon)."]}}